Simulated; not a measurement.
{"formula": "TlCrPa2O8", "space_group": "Cmmm", "property": "refractive index and optical absorption", "method": {"name": "r²SCAN by independent particles, moved to HSE06's gap, without excitons, local fields, phonons or spin–orbit coupling", "program": "dft", "known_error": "We have no test on magnets, and in our tests on 54 other crystals with direct gaps over 1.2 eV, it missed the refractive index measured below the gap by 3% on average."}, "notes": ["The onsets share the error of HSE06's gap. In our tests on 44 magnetic insulators of 3d metals, HSE06 missed the measured gap, mostly an edge of absorption, by 0.7 eV on average, and was usually too wide.", "The remaining notes are on the crystal's structure and ground state.", "Few compounds of Pa have been made, so a missing competing phase is likelier than usual.", "r²SCAN can choose the wrong magnetic order, or give one to a crystal that really has none."], "caution": "The crystal's structure or ground state is in some doubt; see the notes after the results.", "values": {"refractive_index_at_long_wavelengths": 2.16, "electronic_permittivity": 4.65, "refractive_index_at_589_nm": 2.22, "refractive_index_at_589_nm_by_polarisation": {"along a": 2.22, "along b": 2.12, "along c": 2.31}, "birefringence_at_long_wavelengths": 0.17, "birefringence_at_589_nm": 0.193, "abbe_number": 24, "onset_of_direct_absorption_at_1_per_μm_eV": 3.48, "onset_above_band_gap_eV": 0.48, "onset_of_direct_absorption_at_10_per_μm_eV": 4.84, "direct_absorption_at_589_nm_per_μm": 0, "efficiency_of_an_ideal_solar_cell_0.5_μm_thick_by_direct_absorption_percent": 1.4}, "structure": {"cell": {"a": 6.813, "b": 6.791, "c": 7.105}, "sites": [["Tl", "2a", 0, 0, 0], ["Cr", "2d", 0, 0, 0.5], ["Pa", "4l", 0, 0.5, 0.2589], ["O", "4i", 0, 0.3127, 0], ["O", "4j", 0, 0.2972, 0.5], ["O", "8o", 0.1911, 0, 0.2798]], "relaxed_in": "r²SCAN", "starting_structure": "a calculated one from the Alexandria database"}, "ground_state": {"method": "r²SCAN", "program": "dft", "energy_above_hull_meV_per_atom": 144, "magnetic_order": "antiferromagnetic"}, "notes_on_the_results": {"notes": ["Every transition is moved up by 1.56 eV, which makes the least direct gap 3.06 eV, as in HSE06. The band gap in HSE06 is 3.01 eV, and without phonons nothing is absorbed between the two.", "The transition across r²SCAN's least direct gap is forbidden or nearly so: its Kane energy 2|p|²/m is under 0.01 eV. The first transition at that point whose mean Kane energy is 1 eV or more lies 2.79 eV higher.", "Direct absorption that is under 1 per μm, but can still matter in a thick piece, begins at the least direct gap of 3.06 eV.", "Some polarisation reaches 1 per μm at 3.45 eV, and at 3.79 eV all of them do, a spread of 0.35 eV. By axis, it is first reached at 3.79 eV along a, 3.45 eV along b and 3.47 eV along c.", "Up to 10 eV, the mean ε₂, smoothed by 0.1 eV, has a peak of 6.3 at 7.1 eV.", "Sunlight (AM1.5G) offers 1.8 mA/cm² above the band gap of 3.01 eV, of which a film 500 nm thick on a mirror, with no reflection at its front, absorbs 0.6 by direct transitions. With only the radiative loss of a perfect absorber with that gap, a film's efficiency would be 1.4%. That is as uncertain as the absorption near the edge.", "The shift exceeds the gap that it corrects, so the strength of the absorption near the edge is uncertain. Where that absorption is strong, the index is uncertain too, even at long wavelengths. In a magnet one shift for all transitions is crude, and those within an ion's own shell, which colour many such crystals, are missing. If p, d or f levels of Tl and Pa form a band edge, spin–orbit coupling mixes them, which can brighten a weak or forbidden transition, though not one that parity forbids, and can shrink the spread between polarisations. r²SCAN misplaces the f levels of Pa, so the transitions from or to them are unreliable.", "The remaining notes are on the crystal's structure and ground state.", "Without a U, the gap in r²SCAN of a compound with moments on an open d shell can be several times too narrow."]}, "run_times": {"this_property": ["HSE06 single point with band energies (24 atoms, 3×3×3 k-mesh, bands at 5 k-points, spin-polarised): 5.6 min on 16 vCPUs (Intel Xeon).", "r²SCAN single point with independent-particle optics, 2 runs (24 atoms, 128 k-points, spin-polarised): 26 s (1 k-point for the optics, 89 empty bands) and 6.8 min (129 empty bands, k·p interpolation between the k-points) on 16 vCPUs.", "Together these used 3.4 vCPU-hours."]}}